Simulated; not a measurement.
{"material": "I4/mmm ZrAl₃(001) on Pm-3m ScPt₃(100)", "family": "joints between two conductors", "design": {"substrate": "ScPt3", "film": "ZrAl3", "fit": 1}, "method": "One abrupt interface between two stoichiometric slabs in vacuum, at 0 K, with the film strained to the substrate. Indices are on the axes of each space group's standard setting. Each crystal was relaxed beforehand in r²SCAN+rVV10 in VASP. The learned potential PET-MAD ranked its faces and endings, and with D3 chose the arrangement, and but for magnetic metals and some other magnets set the film's thinning and inner displacements and each slab's far face, which DFT holds as they are. r²SCAN+rVV10 in our DFT code (PAW, 480 eV, dipole correction) relaxed up to 6 Å on each side of the interface, and the same atoms of each slab alone, for up to three pairs of endings. The values are those of the pair with the highest work of separation less the cost of its two cuts, which is the potential's less what the bare slabs gain in DFT.", "check_against_measurements": {"summary": "The works were compared with published values for 30 pairs. The 6 pairs of solid elements, whose values rest on estimated surface energies, were 0.27 J/m² off (root mean square), but the 24 of a metal on a carbide, nitride or boride, mostly measured as liquid drops and then raised by 28% (the median by which the solid metals' calculated surface energies exceed their liquids' measured surface tensions), were 1.3 J/m² too high on average, and their differences hardly beat predicting none (1.15 against 1.26 J/m²). The work functions of 41 faces, nearly all of elements, were 0.31 eV off, and 0.11 eV too low on average. Works between other compounds, and the distance, are unchecked. About a fifth of the library was added after this comparison: most of its magnets, ordered alloys and semimetals, every crystal of over 24 atoms, and those with Pr, Nd or a noble gas.", "properties": {"work of separation": {"bar": "missed, with an error in a change of 1.18 J/m², against a bar of 0.45 and 1.44 for predicting no change", "least_change_taken_as_resolved": "1.45 J/m²"}, "contact potential": {"bar": "missed, with an error in a change of 0.41 eV, against a bar of 0.30 and 0.82 for predicting no change", "least_change_taken_as_resolved": "0.45 eV"}}}, "warnings": ["Nothing tests how far the two crystals would react in time, or whether this interface could be grown. Other faces, endings or oxygen contents can give very different values."], "substrate": {"formula": "ScPt3", "space_group": "Pm-3m", "lattice_lengths_A": [3.973, 3.973, 3.973], "face": "(100)", "cells_in_the_ending": 1, "outer_planes_before_relaxing": "Pt₂, ScPt at 2.0 Å", "on_the_relaxed_bare_face": "each element's outermost atom lies at a depth of 0.0 Å for Pt and 1.8 Å for Sc", "bare_work_function_eV": 5.26}, "film": {"formula": "ZrAl3", "space_group": "I4/mmm", "lattice_lengths_A": [3.994, 3.994, 17.179], "face": "(001)", "cells_in_the_ending": 1, "outer_planes_before_relaxing": "Al₂, ZrAl at 2.2 Å", "on_the_relaxed_bare_face": "each element's outermost atom lies at a depth of 0.0 Å for Al and 2.2 Å for Zr", "note": "The lattice lengths are the unstrained crystal's, and the bare levels the strained film's.", "bare_work_function_eV": 4.24}, "fit": "1 cell of ZrAl₃(001) on 1 of ScPt₃(100), with [100] along [010], in 15.8 Å² and 28 atoms; the film is strained by −0.5% and −0.5% in the plane and +0.4% along its normal", "values": {"work_of_separation_J_per_m2": 5.88, "shortest_distance_across_A": 2.52, "contact_potential_eV": -1.01}, "standard_errors": {}, "definitions": {"work_of_separation_J_per_m2": "The energy to part the interface into two relaxed slabs, with the film still strained.", "shortest_distance_across_A": "The shortest distance between an atom of the substrate and one of the film.", "contact_potential_eV": "The film's work function less the substrate's, on the bare faces that join."}, "search": ["the learned potential PET-MAD, with D3's dispersion, relaxed 32 placings of 4 pairs of endings, and has a work of separation of 6.23 J/m² for this one", "ScPt₃ ends, before relaxing and in one cell of its face, in Pt₂, ScPt at 2.0 Å", "ZrAl₃ ends, before relaxing and in one cell of its face, in Al₂, ZrAl at 2.2 Å"], "other_endings": ["in the same DFT with ZrAl₃ ending in ZrAl, Al₂ at 2.2 Å, which ranks 0.60 J/m² behind: contact potential −1.02 eV and work of separation 5.25 J/m², with a bare work function of 4.23 eV for ZrAl₃ and Al–Pt nearest across (its joined cell's furthest atom, of Al, moved 0.14 Å)", "in the same DFT with ScPt₃ ending in ScPt, Pt₂ at 2.0 Å, which ranks 1.02 J/m² behind: contact potential −0.41 eV and work of separation 4.83 J/m², with a bare work function of 4.65 eV for ScPt₃ and Al–Pt nearest across (its joined cell's furthest atom, of Pt, moved 0.18 Å)"], "bonding": "shortest distance across 2.52 Å (Al–Pt, the film's atom first); contacts within 1.17 times their covalent radii and 0.7 Å of both atoms' shortest: Al–Pt 50.7 per nm² at 2.52–2.61 Å", "structure": {"cell_A": [[3.973, 0.0, 0.0], [0.0, 3.973, 0.0], [0.0, 0.0, 40.32]], "symbols": "Sc Pt Pt Pt Sc Pt Pt Pt Sc Pt Pt Pt Al Zr Al Al Zr Al Al Al Al Zr Al Al Zr Al Al Al", "substrate_atoms": 12, "positions_from_the_learned_potential_A": [[0.0, 3.97, 6.88], [1.98, 1.99, 6.96], [0.0, 1.99, 8.9], [1.99, 0.0, 8.9], [3.97, 3.97, 10.9], [1.99, 1.99, 10.9], [3.97, 1.99, 12.87], [1.99, 0.0, 12.87], [0.0, 3.97, 14.82], [1.99, 1.99, 14.85], [3.97, 1.98, 16.88], [1.99, 3.97, 16.97], [1.99, 3.97, 33.44], [0.0, 1.98, 33.27], [0.0, 3.97, 31.31], [1.99, 1.98, 31.31], [0.01, 1.98, 29.29], [1.99, 3.97, 29.12], [0.0, 3.97, 27.03], [1.99, 1.99, 27.03], [0.0, 1.98, 24.87], [1.99, 3.97, 24.77], [1.98, 1.98, 22.73], [3.97, 3.97, 22.73], [1.99, 3.97, 20.69], [3.97, 1.98, 20.63], [1.98, 1.99, 18.51], [0.0, 3.97, 18.52]], "relaxed_positions_A": [[0.0, 3.97, 6.88], [1.98, 1.99, 6.96], [0.0, 1.99, 8.9], [1.99, 0.0, 8.9], [3.97, 3.97, 10.9], [1.99, 1.99, 10.9], [3.97, 1.99, 12.88], [1.99, -0.0, 12.89], [-0.0, 3.97, 14.83], [1.99, 1.99, 14.87], [3.97, 1.99, 16.89], [1.99, 3.97, 17.0], [1.98, 3.97, 33.54], [-0.0, 1.98, 33.37], [0.0, 3.97, 31.41], [1.99, 1.98, 31.41], [0.0, 1.98, 29.39], [1.99, 3.97, 29.22], [-0.0, 3.97, 27.12], [1.99, 1.99, 27.13], [-0.0, 1.98, 24.97], [1.99, 3.97, 24.87], [1.99, 1.99, 22.82], [3.97, 3.97, 22.82], [1.99, 3.97, 20.75], [3.97, 1.99, 20.66], [1.99, 1.99, 18.55], [-0.0, 3.97, 18.58]], "largest_force_eV_per_A": 0.012}, "run_times": ["structure search with the learned potential PET-MAD and D3 (28 atoms): 107 s on 16 vCPUs (AMD EPYC).", "r²SCAN+rVV10 relaxation of a slab in our DFT code, 7 runs (12 to 28 atoms): 18 to 52 s each on 16 vCPUs (AMD EPYC, Intel Xeon).", "r²SCAN+rVV10 single point of a slab in our DFT code, 7 runs (12 to 28 atoms): 6 to 43 s each on 16 vCPUs (AMD EPYC, Intel Xeon)."]}